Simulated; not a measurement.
{"formula": "Zr4FeIr", "space_group": "I422", "property": "magnetic ground state among collinear orders", "method": {"name": "r²SCAN", "program": "dft", "known_error": "On metals of V to Ni other than oxides and halides in our tests, it told rightly whether a magnet has a net moment or is an antiferromagnet in 82 of 96, made strong magnets' net moments 14% too large on average, and gave moments to 13 of 22 that have no magnetic order. Its competing phases and elements may have used any of our builds. Put on one zero, their energies agreed within 0.13 meV per atom in nine of ten, but about one magnetic run in fifty ended in another state."}, "notes": ["The moments are spins alone, and a site's is that within a sphere whose radius is about 0.4 of its atom's shortest bond.", "The values with spin–orbit coupling rest on a further run, with no atom moved and the spins started along c. All the others leave it out.", "r²SCAN puts the magnetic metals Cr, Fe and Co too low in energy beside many of their compounds, so one that has been made can seem unstable, most of all where that element is among its competing phases.", "Plain r²SCAN's moments in the antiferromagnetic metals that we tested were about right where the measured ones are large, but 1 to 2 μB too high where those are about 2 μB or less. Plain r²SCAN also gives moments, small or large, to many metals that have no magnetic order."], "caution": "Some of these results are doubtful; see the notes after them.", "values": {"magnetic_order": "antiferromagnetic", "kind_of_order_is_decided_in_this_method": true, "net_moment_μB_per_formula_unit": 0.0, "site_moments_μB": {"Fe": [1.68, -1.68]}, "with_spin_orbit": {"sizes_of_spin_moments_μB": {"Fe": 1.68}}, "without_it_on_the_same_k_points": {"sizes_of_spin_moments_μB": {"Fe": 1.67}}, "list_of_orders": [{"order": "the ground state's order (spins opposed in all of the Fe–Fe pairs at 5.37 Å, none at 5.77 Å and none at 6.41 Å)", "energy_meV_per_magnetic_atom": -21}, {"order": "spins opposed in half of the Fe–Fe pairs at 5.37 Å, all at 5.77 Å and half at 6.41 Å", "energy_meV_per_magnetic_atom": -20}, {"order": "spins opposed in half of the Fe–Fe pairs at 5.37 Å, none at 5.77 Å and all at 6.41 Å", "energy_meV_per_magnetic_atom": -19.6}, {"order": "spins opposed in 3/4 of the Fe–Fe pairs at 5.37 Å, half at 5.77 Å and 1/4 at 6.41 Å", "energy_meV_per_magnetic_atom": -16.6}, {"order": "parallel spins on Fe", "energy_meV_per_magnetic_atom": 0}]}, "structure": {"cell": {"a": 6.419, "c": 5.771}, "sites": [["Zr", "8j", 0.1772, 0.6772, 0.25], ["Fe", "2a", 0, 0, 0], ["Ir", "2b", 0, 0, 0.5]], "relaxed_in": "r²SCAN", "starting_structure": "a calculated one, made by putting other elements into a structure from the Materials Project or the Crystallography Open Database and relaxing it with the learned potential PET-OMat"}, "ground_state": {"method": "r²SCAN", "program": "dft", "energy_above_hull_meV_per_atom": 75}, "notes_on_the_results": {"notes": ["By their coarse meshes of k-points, the list's energies can be several meV off.", "Spins are opposed in all of the Fe–Fe pairs at 5.38 Å and in none at 5.77 Å. The spins form alternating (100) layers, 3.2 Å apart.", "This is the lowest state found from 13 collinear starts. The list's distances and energies, per Fe, are from rougher runs with fewer k-points, on the structure relaxed from parallel spins. With the two compared states relaxed and with the full k-points, this state lies 26 meV per Fe below parallel spins. The list leaves out further states, from −16.4 up."]}}